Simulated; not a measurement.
{"formula": "Co2IrGa3", "space_group": "P4/mmm", "property": "Bader charges", "method": {"name": "r²SCAN, with Bader's analysis of the density", "program": "our DFT code", "known_error": "In our tests on over 100 crystals, our DFT code's and VASP's mean charges of an element differed by 0.01 e in the median, and by about 0.3 e at most, in perchlorates, where our DFT code's match a calculation with all the electrons."}, "notes": ["Sites are numbered by element in the order of the structure's list, and are given only where an element's atoms differ by 0.05 e or more.", "A Bader charge is not an oxidation state: in a salt it's usually smaller, and in an alloy it also counts how the atoms share the space.", "Our own script averages the atoms' charges, and gives any maximum of the density on a bond between two like atoms of a non-metal or metalloid to those atoms.", "Electrons between the atoms, as in an electride, count as an atom's unless the density has a maximum there.", "The values leave out spin–orbit coupling.", "The remaining notes are on the crystal's structure and ground state.", "r²SCAN puts the magnetic metals Cr, Fe and Co too low in energy beside many of their compounds, so one that has been made can seem unstable, most of all where that element is among its competing phases.", "r²SCAN can give a metal moments that are too large, or that the real one lacks, and can choose the wrong order."], "values": {"mean_charges_e": {"Co": -0.3, "Ir": -0.95, "Ga": 0.52}, "charges_of_unlike_sites_e": {"Ga1": 0.32, "Ga2": 0.61}, "mean_basin_volumes_Å3": {"Co": 12.0, "Ir": 17.8, "Ga": 10.9}}, "structure": {"cell": {"a": 2.944, "c": 8.591}, "sites": [["Co", "2g", 0, 0, 0.3399], ["Ir", "1a", 0, 0, 0], ["Ga", "1d", 0.5, 0.5, 0.5], ["Ga", "2h", 0.5, 0.5, 0.1827]], "relaxed_in": "r²SCAN", "starting_structure": "a calculated one from the Alexandria database"}, "ground_state": {"method": "r²SCAN", "program": "our DFT code", "energy_above_hull_meV_per_atom": 40, "magnetic_order": "antiferromagnetic"}, "run_times": {"this_property": ["Our DFT code, r²SCAN single point with Bader charges (6 atoms, 1,152 k-points, spin-polarised): 96 s on 4 vCPUs (AMD EPYC)."]}}